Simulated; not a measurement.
{"step": "RhCl(PF3)2* + AlI2* → Rh(PF3)2* + AlClI2*", "face": "RhAl(110)", "about": "Part of a network of reactions for the thermal atomic layer deposition of RhAl on itself. The slab was cut from the crystal at rev-vdW-DF2's lattice (a = 2.990 Å), and is 6.4 Å thick, with its lowest 50% of atoms held and Al and Rh outermost. In rev-vdW-DF2 it had the lowest surface energy of 8 endings of 5 low-index faces that aren't polar, each in its smallest cell, at chemical potentials midway between those of the film's equilibria with its two neighbouring solids. In rev-vdW-DF2's tests of this slab with Cl, CO and an adatom, a finer k-mesh than the energies' moved an energy of adsorption by up to 0.04 eV (2.3%), a wider cell (where the site was the same) by 0.009 eV (0.5%), and more held layers by 0.06 eV (3.7%), where the percentages are of those energies' mean size.", "method": "Plane-wave PAW DFT in our DFT code. rev-vdW-DF2 made the structures and vibrations, from starts that learned potentials proposed, and r²SCAN+rVV10, optB88-vdW and RPBE are single points on those structures. optB88-vdW is close kin to rev-vdW-DF2, so their agreement shows little, and RPBE has no dispersion, so it binds large fragments too weakly. A star marks what is adsorbed. Each fragment is alone in its cell on a clean face, where a film that grows is crowded and rough. Energies are electronic, with no zero-point energy unless they say so. The slab is Al56Rh56, with its lowest 56 atoms held, in a cell of 1.77 nm² by 25 Å, with a dipole correction. Its k-mesh is 2×2 shifted for structures and 2×2 shifted for energies, which are extrapolated from a Gaussian smearing of 0.2 eV. Each energy had a search for lower electronic states. rev-vdW-DF2's also tested for a magnet, and the other methods have spin only where it found one. Wavenumbers are with the slab held still, so by the reduced mass the stretch of a bond to one of its atoms is too low, by up to about half where that atom is much the lighter. Reactants and products are each at their lowest found, and apart, from runs that aren't among those timed here. For a metal complex that any cycle doses, a whole silane, H2, O2, O3 and N2O, that is only among the forms in which it lands from the gas. Atoms count as bonded within 1.22 times the sum of their covalent radii plus 0.1 Å, and hollows of different stacking aren't told apart.", "search": "The learned potential PET-MAD began 36 scans and 80 guesses with the bonds half made, and refined the lowest. DFT tried 1 of the lowest paths, and a lower one may exist. Moves between sites and conformers are taken to be faster than the step. One calculator jumped between all these structures, which is the likely cause of any warning on its trajectory's energy.", "known_errors": ["Against 15 barriers of small molecules on Ru, Rh, Ir and NiAl, derived from measurements (three are those of functionals that match molecular beams, one of them RPBE), the mean absolute error was 0.41 eV (46% of the mean size) in rev-vdW-DF2, 0.50 (55%) in r²SCAN+rVV10, 0.35 (39%) in optB88-vdW and 0.16 (18%) in RPBE. On average rev-vdW-DF2 put the 7 from the gas 0.56 eV (77%) too low, the 5 splittings on the surface 0.29 eV (31%) too low and the 3 recombinations 0.28 eV (22%) too high. In rev-vdW-DF2, 29 differences between them of over 0.2 eV (0.87 on average) were 58% off, and 86% had the right sign. So rev-vdW-DF2 missed our pass mark (0.2 eV and 25%, with differences under 50% off and 85% right in sign). RPBE met it. Trends between faces are barely tested. No measured case had a halogen, a precursor or a large ligand, or was on Mo or a silicide.", "In all 26 whole reactions that were checked against tabulated enthalpies (of metal halides, carbonyls and RuO₄), all four methods put the way from the gaseous precursor to the film too far uphill, by a mean 1.6 to 1.9 eV a molecule (47% to 57% of the mean size). Their spread doesn't show this error, and how it's shared among the steps is unknown.", "A random 162 steps were searched again on PET-MAD alone, about three times as hard and from another seed. In rev-vdW-DF2 its top was over 0.1 eV lower (about 14% of a typical barrier) in 24, and that much higher in 11. Only 10 of the lower ones were converged saddles that lead to the products, and those were at most 0.5 eV lower.", "As a test of the program alone, VASP made r²SCAN+rVV10 single points on the same structures for 1099 steps of smaller fragments without spin. Its barriers differed from our DFT code's by a mean 0.004 eV (0.6% of their mean size), and by at most 0.03."], "outcome": "On the lowest proposed path DFT couldn't converge this step's saddle, so the barrier is only an estimate, which may be too high or too low. The top is no stationary point: DFT relaxed it with its reacting coordinates held where PET-MAD's path was highest, and with springs on any other bond within the adsorbate that was about to part. ", "reaction_energy_eV": {"rev-vdW-DF2": -0.9, "r²SCAN+rVV10": -0.87, "optB88-vdW": -0.93, "RPBE": -0.83, "range": "0.10 eV, 11% of their mean size (0.06 eV without RPBE)", "signs": "agree"}, "in_rev-vdW-DF2": {"apart": {"RhCl(PF3)2*": "Rh to 2 Al and 2 Rh; Cl to 1 Rh", "AlI2*": "Al to 2 Al and 1 Rh; I to 1 Rh", "AlClI2*": "Al to 1 Al and 1 Rh; I to 1 Rh (×2)", "Rh(PF3)2*": "Rh to 2 Al and 2 Rh"}, "at_the_top": {"bonds_to_the_slab_Å": {"Rh1–Al(s)": [2.42, 2.45], "Rh1–Rh(s)": [2.87, 2.93], "Cl2–Rh(s)": [2.53], "Cl2–Al(s)": [2.58, 2.74], "Al11–Rh(s)": [2.35], "I13–Rh(s)": [2.81]}, "own_bonds_Å": {"Rh1–Cl2": 2.83, "Rh1–P4": 2.2, "F3–P4": 1.58, "P4–F5": 1.59, "P4–F6": 1.59, "Rh1–P8": 2.19, "F7–P8": 1.59, "P8–F9": 1.59, "P8–F10": 1.59, "Al11–I12": 2.5, "Al11–I13": 2.68}, "bader_charge_e": -0.87, "bader_charges_e": {"Rh1": -0.79, "Cl2": -0.62, "F3": -0.79, "P4": 2.38, "F5": -0.82, "F6": -0.81, "F7": -0.82, "P8": 2.36, "F9": -0.79, "F10": -0.82, "Al11": 1.78, "I12": -0.68, "I13": -0.47}, "work_function_eV": {"clean": 5.02, "with_it": 5.33}, "d_band_centre_of_the_bonded_atoms_when_clean_eV": -1.62, "largest_move_of_a_slab_atom_Å": 0.16, "wavenumbers_cm-1": "9 13 15 22 31 37 38 42 46 64 68 82 88 100 103 117 122 134 160 177 187 194 211 253 262 275 325 338 355 360 407 478 490 767 781 786 790 794 825", "structure_Å": "Rh1 0.00 0.00 1.81; Cl2 1.79 2.18 1.96; F3 -1.39 0.79 4.63; P4 -1.44 1.08 3.07; F5 -3.01 0.90 2.92; F6 -1.41 2.67 3.19; F7 0.16 -3.08 3.02; P8 0.80 -1.62 3.06; F9 0.66 -1.42 4.63; F10 2.33 -2.06 3.09; Al11 -1.64 6.44 2.17; I12 -0.38 6.64 4.32; I13 -3.96 5.21 2.71; Al(s) 1.26 0.78 -0.14; Al(s) -1.32 -1.02 0.05; Rh(s) -1.27 1.64 -0.16; Rh(s) 1.20 -1.82 -0.14; Al(s) 3.66 2.48 -0.01; Rh(s) 1.14 3.43 -0.15; Rh(s) -1.28 6.81 -0.12; Rh(s) -3.71 5.06 -0.09"}}, "notes": ["Whatever has over nine atoms other than H is in a wider cell than the rest. Each energy is taken against its own cell's clean slab.", "In rev-vdW-DF2, r²SCAN+rVV10, optB88-vdW, RPBE the top lies below the reactants or the products, so the barrier is only the rise to the higher of those."], "doubts": ["Some of these results are doubtful; see the notes after them."], "notes_on_the_results": {"doubts": ["AlI2* has a pose 0.26 eV lower in rev-vdW-DF2 that counts as broken, though its Al–I distance is only 3.53 Å, so its energy depends on where a bond is taken to end.", "AlClI2* has a pose 0.53 eV lower in rev-vdW-DF2 that counts as broken, though its Al–I distance is only 3.42 Å, so its energy depends on where a bond is taken to end."]}, "run_times": ["a search for a fragment's poses with the learned potential PET-MAD (122 atoms): 1,230 s on 16 vCPUs (AMD EPYC).", "a search for a step's saddles with the learned potential PET-MAD (125 atoms): 3,408 s on 16 vCPUs (AMD EPYC).", "rev-vdW-DF2 search for a saddle and its ends in our DFT code, with the learned potential PET-MAD choosing the steps (125 atoms): 969 s on 16 vCPUs (Intel Xeon).", "rev-vdW-DF2 relaxation of a slab in our DFT code (112 atoms): 67 s on 16 vCPUs (AMD EPYC).", "rev-vdW-DF2 single point on a slab in our DFT code, with a search for lower electronic states, 3 runs (112 to 125 atoms): 44 to 709 s each on 16 vCPUs (AMD EPYC, Intel Xeon).", "r²SCAN+rVV10 single point on a slab in our DFT code, with a search for lower electronic states, 2 runs (112 to 125 atoms): 207 to 228 s each on 16 vCPUs (AMD EPYC).", "optB88-vdW single point on a slab in our DFT code, with a search for lower electronic states, 2 runs (112 to 125 atoms): 58 to 102 s each on 16 vCPUs (AMD EPYC).", "RPBE single point on a slab in our DFT code, with a search for lower electronic states, 2 runs (112 to 125 atoms): 45 to 46 s each on 16 vCPUs (AMD EPYC).", "rev-vdW-DF2 force constants of an adsorbate by finite differences in our DFT code, 3 runs (125 atoms): 542 to 3,075 s each on 16 vCPUs (AMD EPYC, Intel Xeon)."]}